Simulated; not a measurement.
{"formula": "Y3RuSn3", "space_group": "C2/m", "property": "plasma frequency and Fermi velocity", "method": {"name": "r²SCAN", "program": "The DFT code and BoltzTraP2 26.3.1", "known_error": "In our tests on 28 metals, its plasma frequencies missed the measured ones by 13% in the median and were mostly too high, most of all in the magnets Fe and FeSn, at 1.7 and 2.6 times the measured."}, "notes": ["BoltzTraP2 interpolated the bands from 1256 irreducible k-points. The sums over the Fermi surface are at 300 K, without spin–orbit coupling. The plasma frequency is Drude's, unscreened. All electrons are taken to have one mean free path λ, which isn't calculated. Correlations that make electrons heavier are left out.", "These are the figures of the magnetic order that is given, and can change much with that order."], "caution": "The crystal's structure or ground state is in some doubt; see the notes after the results.", "values": {"plasma_frequency_eV": 2.44, "rms_fermi_velocity_1e5_m_per_s": 3.07, "resistivity_times_mean_free_path_1e-16_ohm_m2": 28.0, "lowest_plasma_frequency_eV": 1.76, "highest_plasma_frequency_eV": 2.89, "resistivity_times_mean_free_path_along_best_axis_1e-16_ohm_m2": 21.9, "resistivity_times_mean_free_path_along_worst_axis_1e-16_ohm_m2": 46.1, "spin_polarisation_of_current_percent": 7}, "structure": {"cell": {"a": 11.139, "b": 4.441, "c": 15.002, "beta": 108.68}, "sites": [["Y", "4i", 0.0216, 0, 0.3822], ["Y", "4i", 0.1009, 0, 0.9225], ["Y", "4i", 0.2361, 0, 0.2419], ["Ru", "4i", 0.2596, 0, 0.6163], ["Sn", "4i", 0.3506, 0, 0.4638], ["Sn", "4i", 0.3756, 0, 0.923], ["Sn", "4i", 0.4776, 0, 0.7652]], "relaxed_in": "r²SCAN", "starting_structure": "a calculated one from the Alexandria database"}, "ground_state": {"method": "r²SCAN", "program": "dft", "energy_above_hull_meV_per_atom": 24, "magnetic_order": "ferromagnetic", "kind_of_order_is_decided_in_this_method": false}, "notes_on_the_results": {"notes": ["The plasma frequency is 2.89 eV along b, 2.54 at 8° from the normal to the bc plane and 1.76 at 8° from c, with a root mean square of 2.44.", "The resistivity times λ is 21.9 × 10⁻¹⁶ Ω m² along b, 25.1 at 7° from a and 46.1 at 7° from the normal to the ab plane, with a harmonic mean of 28.0.", "The mean plasma frequency is 1.79 eV for the majority spin and 1.66 eV for the minority spin, which add in squares. In these sums the two spins have 0.27 and 0.33 states per eV and atom, with root-mean-square velocities of 3.34 and 2.82 × 10⁵ m/s. With one relaxation time, the current's spin polarisation is 7%, in favour of the majority spin.", "The remaining notes are on the crystal's structure and ground state.", "The magnetic order is undecided, since the lowest states are too close to rank with confidence. DFT often gives a metal weak moments that the real one lacks, so this one's may not be real."]}, "run_times": {"this_property": ["r²SCAN single point with band energies, 8 runs (14 atoms, 288 k-points, spin-polarised): from 63 s (bands at 64 k-points) to 2.7 min (bands at 320 k-points) on 16 vCPUs, summing to 14 min.", "BoltzTraP2, band interpolation and Boltzmann transport, 4 runs (14 atoms): from 3 s (14 bands, 64 irreducible k-points) to 10 s (16 bands, 1,256 irreducible k-points) on 4 vCPUs (AMD EPYC), summing to 21 s.", "Together these used 3.9 vCPU-hours."]}}